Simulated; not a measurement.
{"material": "amorphous SiO₂/largely crystalline HfO₂ with an oxide layer of 50% B and 50% Sr", "family": "dipole layers between amorphous silica and largely crystalline hafnia", "design": {"dopant": "B", "codopant": "Sr", "share": 50}, "added_cations_1e14_per_cm2": {"B": 3.63, "Sr": 3.63}, "method": "Learned potentials made this structure. NEP89 quenched the two films, and PET-MAD relaxed them, and then, with every mass set to 25 u, melted the middle of the stack at 5000 K, held it at 3200 K for 4.5 ps, cooled it to 1400 K in 9 ps and then to 100 K, and relaxed it. r²SCAN at 500 eV (PAW, Γ point, dipole correction) then relaxed it for up to 12 steps, towards 0.12 eV/Å. Atoms tagged 0 stayed where the potentials put them, and those tagged 2 moved as one body. The undoped stacks' and crystalline oxides' values were calculated beforehand in the DFT code, with the same PAW files. A threshold shift is the vacuum step of a blank, which is the same stack with a layer of HfO₂, less this stack's.", "check_against_measurements": "This method missed its check: for six elements, differences between mean shifts were 0.32 V off, where 0.25 was allowed and predicting no change gives 0.44. That supports a large change's direction, and not its size. The other quantities are unchecked. No measured shift was compared for B. Measured with Sr alone, in other stacks: the most negative of five caps of unknown dose (Kirsch et al., Applied Physics Letters, 2008), whose shifts were 0.25 to 0.6 V in size (Sivasubramani et al., VLSI Symposium 2007).", "limits": "There is no silicon channel, gate metal or fixed charge, and the layer was put at the interface by hand. The potentials have no explicit long-range electrostatics. PET-MAD's energies favour large dipoles more than r²SCAN's do, so it probably exaggerates differences between layers. The slab's free faces can set its gap. The melt's height is fixed by an assumed volume for each oxide, which the added thickness mostly repeats.", "note": "This is one small glass. Its step scatters from glass to glass by 0.6 to 1.2 V, depending on the layer, so only the mean of many is a prediction. A state's shares are as the DFT code divides it among the atoms, and another division would give other shares.", "zero_of_the_shifts": "The blank only adds HfO₂ to HfO₂, which should shift nothing, yet its vacuum step lies 0.26 ± 0.05 V from that of the stack with no layer, for an unknown cause. So the zero of these shifts is unsure by about that much, and those from the blank were mostly more negative than the measured ones.", "threshold_shift_of_all_cells_V": {"mean": -0.779, "standard_error": 0.09, "cells": 127, "mean_from_the_stack_with_no_layer": -0.516}, "r2SCAN": {"vacuum_step_hafnia_less_silica_eV": -0.692, "slab_gap_eV": 4.236, "highest_filled_state_shares": {"O": 0.95, "Si": 0.0, "Hf": 0.04, "B": 0.0, "Sr": 0.0}, "lowest_empty_state_shares": {"O": 0.62, "Si": 0.19, "Hf": 0.12, "B": 0.01, "Sr": 0.07}, "threshold_shift_V": -0.192, "largest_force_left_eV_per_angstrom": 0.465, "dopants": {"B": {"effective_coordination_number": 2.96, "oxygen_bond_angstrom": 1.377, "share_of_its_oxygens_on_Si": 0.09, "share_of_its_oxygens_on_Hf": 0.82}, "Sr": {"effective_coordination_number": 4.35, "oxygen_bond_angstrom": 2.501, "share_of_its_oxygens_on_Si": 0.25, "share_of_its_oxygens_on_Hf": 0.69}}, "Si_O_Si_bridges": 47, "oxygens_on_one_Si": 3, "O_O_bonds": 0}, "structure_from_the_learned_potentials": {"cell_angstrom": [10.5, 10.5, 29.0], "elements": "O Si O O O O Si O O O Si O O Si O O Si Si Si O O Si O O O Si Si O Si O O O Si O O Si Si O O Si O Si O Si O O O O Si Si O O Si O O Si O O Si O O O O O O O Si O O O Si O O O Hf O O O O O Hf O O Hf O O Hf O O O Hf O O O Hf O O O Hf O Hf O O O O O O O O O O O Hf O O Hf Hf Hf O O Hf O O Hf Hf Hf Hf Hf Hf Hf O O O Hf Hf Hf O O O O O O Hf O B O Sr Sr O O O O O B Sr O O Sr B B O O", "tags": "010010001011001101110100101100110100100110001000000100100001011101101111112212221112112212212112212111222112122222112122222121222111111121111212111111111111111111", "positions_angstrom": [[7.891, 5.193, 6.458], [9.239, 1.809, 10.542], [6.822, 0.282, 8.187], [1.609, 0.13, 8.138], [1.866, 1.412, 10.428], [0.536, 1.276, 6.016], [8.693, 3.921, 7.122], [8.406, 7.182, 8.159], [3.521, 8.692, 12.247], [0.491, 7.145, 8.051], [8.9, 4.687, 10.218], [7.742, 1.864, 9.991], [2.058, 3.404, 5.508], [9.74, 7.282, 9.097], [9.808, 6.046, 10.209], [7.273, 9.244, 10.06], [4.563, 2.6, 8.396], [2.453, 7.487, 11.886], [3.485, 4.698, 11.543], [7.431, 5.112, 10.719], [5.439, 8.671, 7.891], [8.649, 9.397, 10.923], [3.94, 5.146, 5.369], [1.858, 6.798, 5.778], [3.118, 4.953, 9.97], [4.308, 0.776, 6.067], [6.033, 5.843, 11.04], [1.15, 7.748, 12.761], [6.03, 9.64, 9.041], [7.02, 7.79, 5.985], [5.87, 9.567, 12.715], [4.039, 0.816, 11.982], [7.302, 1.797, 8.453], [9.76, 8.637, 9.995], [4.41, 7.724, 5.623], [0.564, 7.515, 6.455], [6.874, 8.255, 12.956], [9.622, 7.086, 5.827], [4.414, 2.258, 5.319], [3.224, 1.926, 11.144], [9.225, 0.394, 11.378], [1.221, 1.483, 8.94], [6.127, 2.892, 8.494], [3.434, 6.524, 6.105], [5.098, 4.712, 11.743], [3.928, 3.719, 7.442], [5.436, 10.142, 5.71], [4.317, 1.161, 7.659], [8.194, 6.815, 6.578], [3.628, 3.622, 5.853], [8.135, 2.38, 7.169], [2.912, 5.951, 12.419], [0.884, 2.815, 6.437], [3.536, 6.479, 7.715], [10.14, 1.531, 9.237], [1.424, 10.497, 6.516], [8.848, 4.271, 8.682], [2.868, 0.084, 5.78], [5.616, 8.594, 6.274], [9.487, 3.373, 11.071], [0.703, 9.109, 6.197], [6.27, 7.049, 12.067], [2.916, 3.261, 12.027], [4.836, 9.805, 10.122], [10.112, 3.799, 6.348], [4.112, 2.445, 9.911], [3.602, 6.386, 9.333], [1.507, 2.741, 7.953], [5.195, 6.467, 9.779], [8.344, 8.657, 12.342], [4.576, 9.804, 11.731], [2.665, 7.417, 10.224], [4.916, 9.034, 18.039], [6.623, 3.562, 19.8], [10.099, 0.723, 22.152], [8.352, 10.107, 21.865], [2.718, 10.045, 16.497], [6.6, 9.785, 23.677], [8.35, 7.383, 21.673], [8.347, 2.133, 21.665], [0.011, 2.705, 16.039], [4.847, 3.71, 18.01], [8.793, 9.025, 18.182], [4.849, 8.637, 23.254], [3.115, 3.624, 20.096], [6.984, 7.78, 14.47], [1.348, 8.639, 23.258], [1.348, 4.86, 21.867], [6.728, 4.591, 16.133], [4.848, 10.108, 21.862], [8.348, 3.384, 23.251], [7.767, 6.684, 17.668], [8.349, 4.858, 21.865], [10.029, 3.648, 19.864], [1.387, 7.628, 19.477], [3.1, 2.092, 23.621], [3.103, 7.343, 23.63], [9.743, 7.952, 15.42], [6.599, 5.972, 22.156], [3.03, 1.084, 19.857], [10.073, 0.176, 18.005], [8.863, 3.68, 15.404], [4.846, 4.86, 21.866], [6.596, 7.344, 23.625], [6.598, 2.092, 23.619], [3.18, 8.558, 19.756], [3.006, 6.034, 19.948], [4.845, 7.384, 21.67], [4.958, 6.306, 17.927], [4.846, 2.134, 21.665], [10.095, 2.091, 23.624], [1.348, 10.109, 21.864], [3.098, 0.723, 22.15], [1.345, 7.386, 21.675], [4.917, 0.991, 17.964], [8.368, 2.556, 19.582], [8.35, 8.636, 23.256], [6.45, 4.95, 18.267], [3.097, 9.785, 23.678], [1.345, 2.136, 21.668], [4.847, 3.384, 23.251], [10.1, 9.783, 23.681], [10.096, 7.341, 23.633], [4.958, 7.58, 19.438], [10.098, 5.974, 22.159], [1.175, 2.629, 19.665], [1.347, 3.386, 23.253], [6.6, 0.721, 22.15], [3.097, 5.974, 22.158], [8.268, 7.486, 19.48], [10.102, 6.737, 19.95], [6.65, 6.207, 19.996], [10.105, 0.703, 16.04], [7.994, 8.126, 16.207], [6.616, 10.278, 18.327], [3.219, 10.116, 18.347], [6.598, 4.532, 23.679], [1.068, 9.423, 18.652], [6.682, 8.761, 19.737], [10.164, 1.033, 19.969], [3.548, 2.754, 15.044], [10.098, 4.532, 23.681], [4.863, 2.369, 19.503], [3.097, 4.532, 23.681], [2.43, 2.183, 14.494], [0.682, 4.788, 16.448], [1.021, 9.639, 14.676], [4.318, 4.76, 15.894], [8.264, 1.142, 18.144], [2.417, 0.922, 14.044], [1.45, 6.698, 17.696], [8.231, 3.789, 17.719], [0.826, 1.979, 17.81], [1.256, 5.379, 17.503], [4.577, 0.511, 15.33], [1.865, 4.498, 18.453], [6.952, 9.829, 16.382], [0.027, 6.025, 14.299], [2.777, 4.776, 19.473], [7.934, 3.998, 16.36], [1.192, 2.908, 14.537], [6.524, 1.036, 20.036]]}, "structure_after_r2SCAN": {"cell_angstrom": [10.5, 10.5, 29.0], "elements": "O Si O O O O Si O O O Si O O Si O O Si Si Si O O Si O O O Si Si O Si O O O Si O O Si Si O O Si O Si O Si O O O O Si Si O O Si O O Si O O Si O O O O O O O Si O O O Si O O O Hf O O O O O Hf O O Hf O O Hf O O O Hf O O O Hf O O O Hf O Hf O O O O O O O O O O O Hf O O Hf Hf Hf O O Hf O O Hf Hf Hf Hf Hf Hf Hf O O O Hf Hf Hf O O O O O O Hf O B O Sr Sr O O O O O B Sr O O Sr B B O O", "tags": "010010001011001101110100101100110100100110001000000100100001011101101111112212221112112212212112212111222112122222112122222121222111111121111212111111111111111111", "positions_angstrom": [[7.891, 5.193, 6.458], [9.257, 1.815, 10.512], [6.822, 0.282, 8.187], [1.609, 0.13, 8.138], [1.819, 1.382, 10.439], [0.536, 1.276, 6.016], [8.693, 3.921, 7.122], [8.406, 7.182, 8.159], [3.584, 9.014, 12.25], [0.491, 7.145, 8.051], [8.915, 4.683, 10.22], [7.75, 1.861, 9.989], [2.058, 3.404, 5.508], [9.74, 7.282, 9.097], [9.795, 6.07, 10.228], [7.287, 9.227, 10.029], [4.563, 2.6, 8.396], [2.552, 7.824, 11.743], [3.443, 4.974, 11.442], [7.46, 5.117, 10.764], [5.439, 8.671, 7.891], [8.695, 9.413, 10.83], [3.94, 5.146, 5.369], [1.858, 6.798, 5.778], [3.078, 5.23, 9.899], [4.308, 0.776, 6.067], [6.062, 5.881, 10.995], [1.141, 8.144, 12.374], [6.03, 9.64, 9.041], [7.02, 7.79, 5.985], [6.045, 9.731, 12.484], [4.376, 1.1, 11.911], [7.302, 1.797, 8.453], [9.8, 8.691, 9.892], [4.41, 7.724, 5.623], [0.564, 7.515, 6.455], [6.885, 8.361, 12.776], [9.622, 7.086, 5.827], [4.414, 2.258, 5.319], [3.071, 2.038, 11.301], [9.25, 0.392, 11.361], [1.221, 1.483, 8.94], [6.127, 2.892, 8.494], [3.434, 6.524, 6.105], [5.048, 4.82, 11.685], [3.928, 3.719, 7.442], [5.436, 10.142, 5.71], [4.317, 1.161, 7.659], [8.194, 6.815, 6.578], [3.628, 3.622, 5.853], [8.135, 2.38, 7.169], [3.016, 6.301, 12.33], [0.884, 2.815, 6.437], [3.536, 6.479, 7.715], [10.12, 1.522, 9.189], [1.424, 10.497, 6.516], [8.848, 4.271, 8.682], [2.868, 0.084, 5.78], [5.616, 8.594, 6.274], [9.511, 3.367, 11.048], [0.703, 9.109, 6.197], [6.23, 7.103, 12.024], [2.722, 3.608, 11.771], [4.822, 9.893, 10.047], [10.112, 3.799, 6.348], [3.946, 2.505, 9.88], [3.708, 6.582, 9.287], [1.507, 2.741, 7.953], [5.314, 6.513, 9.688], [8.424, 8.541, 12.186], [4.683, 10.043, 11.646], [2.894, 7.74, 10.118], [4.625, 10.11, 17.328], [6.37, 4.624, 19.095], [9.841, 1.826, 21.476], [8.093, 11.21, 21.189], [2.487, 11.159, 15.767], [6.341, 10.888, 23.001], [8.092, 8.486, 20.997], [8.089, 3.236, 20.99], [-0.159, 3.632, 15.381], [4.533, 4.793, 17.36], [8.608, 10.035, 17.621], [4.59, 9.74, 22.578], [2.872, 4.705, 19.465], [6.994, 8.064, 14.318], [1.09, 9.742, 22.582], [1.09, 5.963, 21.192], [6.477, 5.423, 15.483], [4.59, 11.211, 21.186], [8.09, 4.487, 22.576], [7.654, 7.623, 17.098], [8.091, 5.961, 21.19], [9.788, 4.696, 19.19], [1.14, 8.642, 18.776], [2.842, 3.195, 22.945], [2.845, 8.446, 22.954], [9.612, 9.07, 14.891], [6.34, 7.075, 21.48], [2.772, 2.156, 19.166], [9.833, 1.206, 17.381], [8.674, 4.64, 14.752], [4.588, 5.963, 21.19], [6.337, 8.447, 22.949], [6.34, 3.195, 22.943], [2.912, 9.614, 19.043], [2.752, 7.1, 19.238], [4.587, 8.487, 20.994], [4.773, 7.385, 17.209], [4.588, 3.236, 20.99], [9.837, 3.194, 22.948], [1.09, 11.212, 21.189], [2.84, 1.826, 21.474], [1.087, 8.489, 20.999], [4.68, 2.057, 17.282], [8.116, 3.607, 18.891], [8.092, 9.739, 22.58], [6.196, 5.996, 17.566], [2.839, 10.888, 23.002], [1.087, 3.239, 20.992], [4.589, 4.487, 22.575], [9.842, 10.886, 23.005], [9.838, 8.444, 22.958], [4.694, 8.639, 18.728], [9.84, 7.077, 21.483], [0.936, 3.704, 18.998], [1.089, 4.49, 22.578], [6.342, 1.824, 21.474], [2.839, 7.078, 21.482], [8.014, 8.511, 18.883], [9.865, 7.782, 19.31], [6.367, 7.266, 19.331], [9.868, 1.666, 15.404], [7.908, 9.14, 15.755], [6.338, 11.342, 17.672], [2.937, 11.19, 17.652], [6.34, 5.636, 23.003], [0.838, 10.443, 17.931], [6.41, 9.81, 19.025], [9.915, 2.096, 19.298], [3.44, 3.342, 14.341], [9.84, 5.635, 23.006], [4.6, 3.438, 18.827], [2.838, 5.636, 23.005], [2.328, 2.912, 13.689], [0.588, 5.722, 15.687], [0.832, 10.595, 14.087], [4.069, 5.494, 15.11], [8.008, 2.153, 17.473], [2.311, 1.711, 12.921], [1.148, 7.682, 16.99], [8.052, 4.788, 17.066], [0.61, 2.981, 17.151], [1.062, 6.36, 16.773], [4.557, 1.208, 14.696], [1.643, 5.513, 17.766], [6.736, 10.764, 15.736], [-0.537, 7.023, 13.738], [2.545, 5.826, 18.788], [7.723, 4.925, 15.714], [1.082, 3.5, 13.94], [6.266, 2.105, 19.361]]}, "run_times": ["melt and quench of 2 cells with the learned potential PET-MAD, 64 runs (162 atoms): 2,868 to 6,389 s each on 4 vCPUs (AMD EPYC).", "r²SCAN relaxation, 128 runs (162 atoms): 114 to 1,656 s each on 16 vCPUs (AMD EPYC, Intel Xeon).", "HSE06 single point, 4 runs (162 atoms): 556 to 766 s each on 16 vCPUs (AMD EPYC, Intel Xeon)."]}